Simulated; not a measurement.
{"formula": "BiTi2TaO8", "space_group": "C2/m", "property": "spin–orbit splittings at the band edges", "method": {"name": "r²SCAN with spin–orbit coupling", "program": "dft", "known_error": "In our tests on 11 semiconductors with no atom heavier than tellurium, r²SCAN's split-off energies were typically 5% under the measured ones (in Carrier and Wei, arXiv:cond-mat/0403409), while its gaps are usually too narrow, and its spin splittings have had only one test against measurement (Sakano et al., arXiv:1205.3005)."}, "notes": ["The bands, and so the gap, were made self-consistent with spin–orbit coupling, with no atom moved.", "The crystal has an inversion, which with time reversal keeps every level twofold, so no band's spins are split.", "Coordinates of k are in the reciprocal axes of the conventional cell."], "structure": {"cell": {"a": 7.212, "b": 6.452, "c": 6.64, "beta": 96.25}, "sites": [["Bi", "2a", 0, 0, 0], ["Ti", "4i", 0.4474, 0, 0.7638], ["Ta", "2c", 0, 0, 0.5], ["O", "4i", 0.2749, 0, 0.5401], ["O", "4i", 0.3258, 0, 0.9872], ["O", "8j", -0.0022, 0.2131, 0.2819]], "relaxed_in": "r²SCAN", "starting_structure": "a calculated one from the Alexandria database"}, "values": {"r²SCAN_gap_without_the_coupling_eV": 2.52, "r²SCAN_gap_with_the_coupling_eV": 2.45, "valence_top_at": "near k = (0.52, 0, −0.52)", "conduction_bottom_at": "zone-boundary point k = (0.5, 0.5, −0.5)", "valence_spin_splitting_meV": 0, "valence_spin_splitting_coefficient_α_eV_Å": 0, "conduction_spin_splitting_meV": 0, "conduction_spin_splitting_coefficient_α_eV_Å": 0}, "ground_state": {"method": "r²SCAN", "program": "dft", "energy_above_hull_meV_per_atom": 114, "magnetic_order": "none"}, "notes_on_the_results": {"notes": ["Without the coupling, neither edge is a threefold level that lies clear of the other bands, so no split-off energy is given.", "The remaining notes are on the crystal's structure and ground state.", "Without spin–orbit coupling, a wide gap in r²SCAN of an oxide of Bi is typically within about 10% of the measured edge of absorption."]}, "run_times": {"this_property": ["r²SCAN+SOC single point with band energies (12 atoms, 64 k-points, with a search for the band edges over many further k-points): 11 s on 16 vCPUs (AMD EPYC)."]}}